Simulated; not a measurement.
{"step": "CH3CH2I* → CH2CH2I* + H*", "covered_by": "(CH3)3CN*, 5 in the cell, or 2.9 a nm²", "face": "Mo(110)", "about": "Part of a network of reactions for the thermal atomic layer deposition of Mo on itself. The slab was cut from the crystal at rev-vdW-DF2's lattice (a = 3.149 Å), and is 6.7 Å thick, with its lowest 50% of atoms held. In rev-vdW-DF2's tests of this slab with Cl, CO and an adatom, a finer k-mesh than the energies' moved an energy of adsorption by up to 0.03 eV (1.5%), a wider cell (where the site was the same) by 0.02 eV (0.8%), and more held layers by 0.02 eV (0.9%), where the percentages are of those energies' mean size. ", "method": "Plane-wave PAW DFT in our DFT code. rev-vdW-DF2 made the structures and vibrations, from starts that learned potentials proposed, and r²SCAN+rVV10, optB88-vdW and RPBE are single points on those structures. optB88-vdW is close kin to rev-vdW-DF2, so their agreement shows little. RPBE has no dispersion, so it binds large fragments too weakly, to the slab and to each other. A star marks what is adsorbed. Energies are electronic, with no zero-point energy unless they say so. PET-MAD ran with D3 dispersion. The slab is Mo100, with its lowest 50 atoms held, in a cell of 1.75 nm² by 25 Å, with a dipole correction. Its k-mesh is 2×2 shifted for structures and 3×3 for energies, which are extrapolated from a Gaussian smearing of 0.2 eV. Each energy had a search for lower electronic states. rev-vdW-DF2's also tested for a magnet, and the other methods have spin only where it found one. In a bond or a structure the slab's atoms are marked (s) and the layer's (l), and z is from the slab's highest atom under the layer alone. Atoms count as bonded within 1.22 times the sum of their covalent radii plus 0.1 Å, and hollows of different stacking aren't told apart. Wavenumbers are with the slab held still, so by the reduced mass the stretch of a bond to one of its atoms is too low, by up to about half where that atom is much the lighter. The layer is held still too, so the stretch of a heavy atom's bond to one of its light atoms can be several times too low. The layer's copies are spectators, and whatever the equation names is added to them. Every structure has that same count, which stay whole on the slab but are arranged anew, and its energy is taken against the layer alone, as its own search arranged it, which needn't be the lowest way. What is added can squeeze the spectators into the rest of a small cell, which can cost more than on a wide face at this coverage. Only a metal atom that is added, bare or in a complex, may bond to spectators, and not if one of its ligands is their like. Any other bond to one counts as another species, and so as another step. Whether such a layer would form, or last at a process's temperature, isn't tested here. Each reactant and product is at its lowest found, in a cell of its own with the whole layer.", "the_layer_alone_in_rev-vdW-DF2": {"copies_by_their_bonds": {"N to 3 Mo": 5}}, "search": "The learned potential PET-MAD began 18 scans and 40 guesses with the bonds half made, tried tops in 80 further arrangements of the spectators, and refined the lowest. DFT tried 4 of its lowest paths, and a lower one may exist. Moves between sites, of the spectators too, are taken to be faster than the step.", "known_errors": ["Against 15 barriers of small molecules on Ru, Rh, Ir and NiAl, derived from measurements (three are those of functionals that match molecular beams, one of them RPBE), the mean absolute error was 0.41 eV (46% of the mean size) in rev-vdW-DF2, 0.50 (55%) in r²SCAN+rVV10, 0.35 (39%) in optB88-vdW and 0.16 (18%) in RPBE. On average rev-vdW-DF2 put the 7 from the gas 0.56 eV (77%) too low, the 5 splittings on the surface 0.29 eV (31%) too low and the 3 recombinations 0.28 eV (22%) too high. In rev-vdW-DF2, 29 differences between them of over 0.2 eV (0.87 on average) were 58% off, and 86% had the right sign. So rev-vdW-DF2 missed our pass mark (0.2 eV and 25%, with differences under 50% off and 85% right in sign). RPBE met it. Trends between faces are barely tested. No measured case had a halogen, a precursor or a large ligand, or was on Mo or a silicide.", "That check is of clean faces. Among spectators only two values were checked, water's binding among O on Ru and CO's barrier to burning among O on Rh (with 0.44 of a layer, against the measured 0.5), and the mean absolute error was 0.18 eV (20% of the mean size) in rev-vdW-DF2, 0.33 (37%) in r²SCAN+rVV10, 0.18 (21%) in optB88-vdW and 0.27 (30%) in RPBE. These are too few for a pass.", "A lower arrangement may exist. A fragment that is no step's reactant has seldom had such a start.", "Of 161 random states and tops on covered faces, a search twice as long from another seed found one lower by over 0.1 eV for 29 (18%), by 1.12 eV at most, and only a higher one for 25. It found one for 1 of the 2 that had none.", "In 14 random cases with no spin in the narrower cells, VASP's r²SCAN+rVV10 gave the saddles' heights over their two ends within 0.008 eV of this program's on average (1.0% of their mean size), and 0.04 eV at worst."], "outcome": "On the lowest proposed path DFT couldn't converge this step's saddle, so the barrier is only an estimate, which may be too high or too low. The top is no stationary point: DFT relaxed it with its reacting coordinates held where PET-MAD's path was highest, and with springs on any other bond within the adsorbate that was about to part. ", "reaction_energy_eV": {"covered": {"rev-vdW-DF2": -0.2, "r²SCAN+rVV10": -0.27, "optB88-vdW": -0.16, "RPBE": 0.01, "range": "0.28 eV, 175% of their mean size (0.11 eV without RPBE)", "signs": "too near zero to tell"}}, "in_rev-vdW-DF2": {"apart": {"CH3CH2I*": "I to 3 Mo", "CH2CH2I*": "C to 3 Mo; H to 1 Mo (×2)", "H*": "H to 3 Mo"}, "at_the_top": {"bonds_to_the_slab_Å": {"H3–Mo(s)": [2.14], "I8–Mo(s)": [2.79, 2.84, 3.14]}, "own_bonds_Å": {"C1–H2": 1.1, "C1–H3": 1.18, "C1–H4": 1.1, "C1–C5": 1.46, "C5–H6": 1.09, "C5–H7": 1.09, "C5–I8": 2.52}, "bader_charge_e": -0.39, "bader_charges_e": {"C1": -0.05, "H2": 0.01, "H3": -0.08, "H4": 0.03, "C5": -0.13, "H6": 0.02, "H7": 0.02, "I8": -0.21}, "work_function_eV": {"the_layer_alone": 3.5, "with_it": 3.38}, "wavenumbers_cm-1": "46i 56 84 95 120 161 169 256 327 640 808 845 969 1055 1149 1204 1356 1389 1419 1977 2970 3022 3025 3122", "to_the_nearest_spectators_Å": ["H2–H(l) 1.99", "H4–H(l) 2.27", "I8–H(l) 2.81"], "structure_Å": "C1 0.00 0.00 2.74; H2 -0.79 0.76 2.80; H3 0.38 0.20 1.63; H4 -0.46 -1.00 2.71; C5 1.12 0.17 3.66; H6 1.11 1.06 4.30; H7 1.53 -0.73 4.13; I8 3.18 0.59 2.27; Mo(s) 0.39 -1.02 -0.12; Mo(s) 4.96 1.59 -0.12; Mo(s) 3.15 -1.00 -0.08; Mo(s) 2.16 1.63 -0.10; H(l) -2.77 0.96 2.86; H(l) -0.70 -3.24 2.51; H(l) 1.81 2.97 2.88"}}, "notes": ["Some of the clean face's values are from a cell of another width.", "The clean face's top is no saddle.", "Past the top further bonds part, to give C2H4* + H* + I*, so the path doesn't end at the equation's products.", "In RPBE the reactant lies above the free molecule at this structure, so barriers and rates from that state mean little there."], "doubts": ["The barrier to getting through the layer from the gas has no estimate here, and may be what limits this step.", "Some of these results are doubtful; see the notes after them."], "notes_on_the_results": {"doubts": ["In rev-vdW-DF2 1 of 4 starts of CH2CH2I* didn't stay as they were. The lowest of those became C2H4* + I*, 0.21 eV below the given state, which may be short-lived."]}, "run_times": ["a search for a fragment's layers with the learned potential PET-MAD (226 atoms): 4,236 s on 16 vCPUs (AMD EPYC).", "anneals by molecular dynamics, and relaxations with a learned potential, and not DFT (170 atoms): 142 s on one shared H100.", "relaxations with a learned potential, and not DFT (170 atoms): 2 s on one shared H100.", "rev-vdW-DF2 relaxation of a slab in our DFT code, 4 runs (170 atoms): 277 to 563 s each on 16 vCPUs (AMD EPYC).", "a run of our DFT code that needed more memory, 2 runs (170 to 178 atoms): 297 to 386 s each on 16 vCPUs (AMD EPYC, Intel Xeon).", "rev-vdW-DF2 single point on a slab in our DFT code, with a search for lower electronic states, 2 runs (170 to 178 atoms): 292 to 303 s each on 32 vCPUs (AMD EPYC).", "a search for a fragment's poses with the learned potential PET-MAD (108 atoms): 541 s on 16 vCPUs (AMD EPYC).", "a search for a step's saddles with the learned potential PET-MAD, 2 runs (108 to 178 atoms): 1,198 to 5,157 s each on 16 vCPUs (AMD EPYC).", "a search for a fragment's poses among spectators with the learned potential PET-MAD (178 atoms): 696 s on 16 vCPUs (AMD EPYC).", "rev-vdW-DF2 search for a saddle and its ends in our DFT code, with the learned potential PET-MAD choosing the steps (178 atoms): 10,557 s on 16 vCPUs (Intel Xeon).", "r²SCAN+rVV10 single point on a slab in our DFT code, with a search for lower electronic states, 2 runs (170 to 178 atoms): 345 to 535 s each on 16 vCPUs (AMD EPYC, Intel Xeon).", "optB88-vdW single point on a slab in our DFT code, with a search for lower electronic states, 2 runs (170 to 178 atoms): 108 to 203 s each on 16 vCPUs (AMD EPYC).", "RPBE single point on a slab in our DFT code, with a search for lower electronic states, 2 runs (170 to 178 atoms): 95 to 158 s each on 16 vCPUs (AMD EPYC, Intel Xeon).", "rev-vdW-DF2 single point on a slab in our DFT code, with a search for lower electronic states (170 atoms): 82 s on 16 vCPUs (AMD EPYC).", "rev-vdW-DF2 force constants of an adsorbate by finite differences in our DFT code, 2 runs (178 atoms): 1,493 to 2,038 s each on 16 vCPUs (Intel Xeon)."]}